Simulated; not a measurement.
{"material": "amorphous SiO₂/largely crystalline HfO₂ with an oxide layer of 75% Al and 25% Ho", "family": "dipole layers between amorphous silica and largely crystalline hafnia", "design": {"dopant": "Al", "codopant": "Ho", "share": 25}, "added_cations_1e14_per_cm2": {"Al": 5.44, "Ho": 1.81}, "method": "Learned potentials made this structure. NEP89 quenched the two films, and PET-MAD relaxed them, and then, with every mass set to 25 u, melted the middle of the stack at 5000 K, held it at 3200 K for 4.5 ps, cooled it to 1400 K in 9 ps and then to 100 K, and relaxed it. r²SCAN in our DFT code at 500 eV (PAW, Γ point, dipole correction) then relaxed it for up to 12 steps, towards 0.12 eV/Å. Atoms tagged 0 stayed where the potentials put them, and those tagged 2 moved as one body. The undoped stacks' and crystalline oxides' values were calculated beforehand in our DFT code, with the same PAW files. A threshold shift is the vacuum step of a blank, which is the same stack with a layer of HfO₂, less this stack's. The learned potential is poor for open 4f shells, so it melted Y in place of Ho, and only the DFT relaxation tells the two apart. There Ho is trivalent, with its 4f electrons held in the core, so their levels are left out of the gap.", "check_against_measurements": "This method missed its check: for six elements, differences between mean shifts were 0.32 V off, where 0.25 was allowed and predicting no change gives 0.44. That supports a large change's direction, and not its size. The other quantities are unchecked. Measured with Al alone, in other stacks: +40 mV for each 10¹⁴/cm² (Suarez-Segovia et al., IEEE Electron Device Letters), and +0.12 V for 0.56 nm of its oxide (Zheng et al., IEEE Transactions on Electron Devices, 2022). No measured shift was compared for Ho.", "limits": "There is no silicon channel, gate metal or fixed charge, and the layer was put at the interface by hand. The potentials have no explicit long-range electrostatics. PET-MAD's energies favour large dipoles more than r²SCAN's do, so it probably exaggerates differences between layers. The slab's free faces can set its gap. The melt's height is fixed by an assumed volume for each oxide, which the added thickness mostly repeats.", "note": "This is one small glass. Its step scatters from glass to glass by 0.6 to 1.2 V, depending on the layer, so only the mean of many is a prediction. A state's shares are as our DFT code divides it among the atoms, and another division would give other shares.", "caution": "Some of these results are doubtful; see the notes after them.", "zero_of_the_shifts": "The blank only adds HfO₂ to HfO₂, which should shift nothing, yet its vacuum step lies 0.26 ± 0.05 V from that of the stack with no layer, for an unknown cause. So the zero of these shifts is unsure by about that much, and those from the blank were mostly more negative than the measured ones.", "threshold_shift_of_all_cells_V": {"mean": 0.084, "standard_error": 0.072, "cells": 127, "mean_from_the_stack_with_no_layer": 0.348}, "r2SCAN": {"vacuum_step_hafnia_less_silica_eV": -0.821, "slab_gap_eV": 4.153, "highest_filled_state_shares": {"O": 0.95, "Si": 0.0, "Hf": 0.05, "Al": 0.0, "Ho": 0.0}, "lowest_empty_state_shares": {"O": 0.47, "Si": 0.01, "Hf": 0.49, "Al": 0.02, "Ho": 0.02}, "threshold_shift_V": 0.047, "largest_force_left_eV_per_angstrom": 0.118, "dopants": {"Al": {"effective_coordination_number": 4.49, "oxygen_bond_angstrom": 1.826, "share_of_its_oxygens_on_Si": 0.25, "share_of_its_oxygens_on_Hf": 0.83}, "Ho": {"effective_coordination_number": 4.7, "oxygen_bond_angstrom": 2.22, "share_of_its_oxygens_on_Si": 0.6, "share_of_its_oxygens_on_Hf": 0.5}}, "Si_O_Si_bridges": 42, "oxygens_on_one_Si": 12, "O_O_bonds": 0}, "structure_from_the_learned_potentials": {"cell_angstrom": [10.5, 10.5, 29.0], "elements": "O O O O O O Si O O O O Si O Si O O O O O O Si Si O O O Si O O Si Si O O Si O O O Si Si O O O Si O Si O Si O O O O O Si Si Si O O Si Si O Si O Si O Si O O O Si O O O Si O O O Hf O O O Hf Hf Hf O O O Hf Hf O O O O O O O O O O O Hf O O Hf O Hf O Hf O O Hf Hf O O Hf O O Hf Hf Hf O O O O O Hf Hf Hf O O O O O O Hf O O O Hf Hf O O Hf Hf O O Al O O Al O Al O Ho O Ho O Al O O O O O Al Al O", "tags": "10001101011011010100010001101011110100110100101110011000110110110010001012112222121121221212222111111221211221212112211222212111121221121112221211111111111111111111", "positions_angstrom": [[0.243, 4.436, 13.239], [0.661, 9.747, 8.316], [6.392, 0.08, 6.051], [7.056, 6.276, 7.94], [8.771, 1.085, 12.012], [6.525, 4.47, 9.763], [3.548, 4.322, 8.562], [3.153, 0.234, 11.79], [1.014, 5.761, 5.693], [2.124, 8.762, 10.37], [8.6, 7.589, 12.893], [2.032, 4.522, 5.992], [3.409, 6.306, 12.341], [6.326, 9.431, 10.042], [0.21, 8.219, 6.198], [8.472, 2.037, 9.579], [8.786, 9.761, 7.04], [3.591, 5.338, 9.813], [6.623, 9.384, 8.465], [3.448, 2.837, 9.21], [7.683, 5.137, 8.871], [7.174, 7.436, 12.077], [4.848, 4.446, 7.593], [6.923, 8.059, 6.115], [3.56, 4.6, 5.34], [10.189, 6.444, 9.691], [4.865, 4.229, 11.879], [0.083, 6.417, 8.104], [0.676, 9.285, 9.869], [8.781, 2.547, 8.065], [7.24, 8.235, 10.677], [2.325, 3.945, 11.717], [3.334, 9.843, 10.483], [6.025, 8.057, 12.971], [0.452, 0.403, 5.937], [0.074, 2.845, 11.085], [10.4, 6.648, 6.494], [6.131, 1.59, 6.618], [0.542, 5.477, 10.682], [9.799, 8.68, 15.069], [1.228, 3.154, 5.543], [0.736, 4.209, 11.702], [7.602, 1.926, 7.177], [0.953, 1.858, 6.504], [10.208, 8.008, 10.127], [5.069, 4.354, 5.986], [8.69, 5.868, 9.899], [4.778, 9.131, 10.371], [7.09, 2.95, 11.705], [2.431, 1.623, 7.113], [10.278, 2.245, 7.558], [10.338, 1.342, 11.662], [7.673, 1.634, 10.94], [3.51, 1.493, 8.305], [5.62, 2.829, 5.666], [5.017, 1.381, 7.771], [8.724, 7.573, 14.485], [6.378, 4.365, 11.367], [8.871, 6.285, 6.008], [3.494, 5.018, 11.416], [0.276, 0.13, 10.692], [7.275, 6.494, 6.349], [6.88, 5.776, 12.066], [2.765, 9.374, 15.434], [2.263, 4.556, 7.604], [8.531, 4.134, 7.933], [6.653, 0.428, 10.625], [10.399, 9.663, 6.87], [6.222, 5.468, 5.594], [3.064, 0.186, 9.114], [3.658, 0.01, 16.217], [7.186, 9.444, 6.93], [3.678, 8.1, 14.977], [4.087, 10.214, 23.648], [0.463, 0.663, 17.072], [9.262, 7.853, 19.523], [9.324, 2.568, 21.646], [7.583, 7.774, 23.602], [7.589, 10.217, 23.651], [5.834, 3.815, 23.23], [7.494, 2.527, 16.592], [7.586, 1.157, 22.125], [9.47, 2.721, 15.634], [6.636, 3.643, 18.15], [4.085, 2.521, 23.598], [0.222, 4.448, 15.22], [4.09, 6.402, 22.125], [9.336, 0.038, 21.837], [0.518, 6.748, 19.971], [4.084, 4.965, 23.656], [4.279, 3.776, 19.418], [2.33, 2.561, 21.645], [0.59, 4.961, 23.66], [9.331, 7.815, 21.645], [5.838, 0.038, 21.833], [10.006, 7.104, 17.659], [8.723, 2.074, 18.124], [3.212, 1.934, 14.104], [2.638, 2.765, 19.595], [7.646, 6.701, 20.009], [1.727, 8.572, 16.445], [5.839, 9.067, 23.223], [5.832, 2.565, 21.642], [3.243, 6.896, 16.677], [7.584, 4.966, 23.66], [7.629, 10.461, 18.345], [6.167, 6.172, 17.753], [0.58, 2.519, 23.601], [9.333, 3.816, 23.235], [5.837, 2.439, 19.515], [5.838, 5.286, 21.841], [4.141, 1.159, 20.012], [7.586, 6.405, 22.13], [4.049, 6.931, 20.046], [1.58, 3.24, 16.132], [2.34, 9.064, 23.223], [0.59, 6.399, 22.128], [3.427, 2.207, 15.971], [7.963, 0.501, 16.282], [2.346, 7.81, 21.638], [7.579, 2.523, 23.603], [4.093, 7.772, 23.596], [9.338, 5.289, 21.848], [0.071, 2.619, 17.774], [4.086, 1.152, 22.123], [8.012, 6.293, 16.903], [9.666, 9.754, 19.084], [7.378, 1.12, 20.024], [0.82, 1.455, 19.588], [0.595, 7.77, 23.595], [7.33, 4.621, 15.978], [2.338, 5.283, 21.838], [9.337, 9.068, 23.228], [0.589, 1.251, 13.092], [7.738, 8.324, 18.124], [0.588, 10.21, 23.654], [5.826, 7.555, 19.282], [4.137, 10.302, 18.318], [5.839, 9.554, 19.223], [2.334, 0.035, 21.834], [0.585, 1.151, 22.128], [2.336, 3.815, 23.231], [1.154, 3.996, 18.982], [5.839, 7.814, 21.638], [5.687, 4.625, 16.858], [9.948, 4.679, 17.32], [1.835, 10.057, 14.345], [2.334, 0.801, 13.174], [5.896, 1.114, 17.85], [0.343, 7.493, 16.049], [2.198, 9.361, 19.102], [9.997, 0.491, 15.156], [5.239, 3.014, 16.093], [4.839, 6.596, 13.83], [4.44, 5.536, 15.893], [0.79, 10.424, 18.696], [2.946, 1.645, 17.92], [7.386, 7.452, 15.384], [1.45, 6.098, 15.754], [4.29, 8.261, 17.766], [9.527, 6.275, 15.163], [2.393, 7.612, 19.731], [0.624, 5.63, 18.422], [2.199, 6.459, 18.3]]}, "structure_after_r2SCAN": {"cell_angstrom": [10.5, 10.5, 29.0], "elements": "O O O O O O Si O O O O Si O Si O O O O O O Si Si O O O Si O O Si Si O O Si O O O Si Si O O O Si O Si O Si O O O O O Si Si Si O O Si Si O Si O Si O Si O O O Si O O O Si O O O Hf O O O Hf Hf Hf O O O Hf Hf O O O O O O O O O O O Hf O O Hf O Hf O Hf O O Hf Hf O O Hf O O Hf Hf Hf O O O O O Hf Hf Hf O O O O O O Hf O O O Hf Hf O O Hf Hf O O Al O O Al O Al O Ho O Ho O Al O O O O O Al Al O", "tags": "10001101011011010100010001101011110100110100101110011000110110110010001012112222121121221212222111111221211221212112211222212111121221121112221211111111111111111111", "positions_angstrom": [[0.336, 4.307, 13.2], [0.661, 9.747, 8.316], [6.392, 0.08, 6.051], [7.056, 6.276, 7.94], [8.877, 1.097, 12.016], [6.536, 4.46, 9.766], [3.548, 4.322, 8.562], [3.238, 0.155, 11.742], [1.014, 5.761, 5.693], [2.196, 8.692, 10.287], [8.799, 7.492, 12.843], [2.032, 4.522, 5.992], [3.492, 6.347, 12.324], [6.397, 9.405, 10.054], [0.21, 8.219, 6.198], [8.511, 2.038, 9.582], [8.786, 9.761, 7.04], [3.633, 5.348, 9.801], [6.623, 9.384, 8.465], [3.448, 2.837, 9.21], [7.683, 5.137, 8.871], [7.343, 7.412, 12.079], [4.848, 4.446, 7.593], [6.923, 8.059, 6.115], [3.56, 4.6, 5.34], [10.215, 6.396, 9.692], [4.942, 4.29, 11.906], [0.083, 6.417, 8.104], [0.73, 9.223, 9.85], [8.781, 2.547, 8.065], [7.34, 8.222, 10.677], [2.427, 3.955, 11.708], [3.392, 9.785, 10.429], [6.213, 8.018, 12.998], [0.452, 0.403, 5.937], [0.239, 2.739, 11.051], [10.4, 6.648, 6.494], [6.131, 1.59, 6.618], [0.564, 5.387, 10.643], [10.111, 8.51, 15.001], [1.228, 3.154, 5.543], [0.828, 4.135, 11.67], [7.602, 1.926, 7.177], [0.953, 1.858, 6.504], [10.269, 7.95, 10.146], [5.069, 4.354, 5.986], [8.703, 5.853, 9.9], [4.846, 9.092, 10.337], [7.143, 2.924, 11.71], [2.431, 1.623, 7.113], [10.278, 2.245, 7.558], [10.457, 1.266, 11.674], [7.756, 1.611, 10.957], [3.51, 1.493, 8.305], [5.62, 2.829, 5.666], [5.017, 1.381, 7.771], [9.021, 7.41, 14.432], [6.454, 4.348, 11.372], [8.871, 6.285, 6.008], [3.56, 5.057, 11.408], [0.334, 0.03, 10.718], [7.275, 6.494, 6.349], [6.99, 5.748, 12.076], [3.039, 9.215, 15.359], [2.263, 4.556, 7.604], [8.531, 4.134, 7.933], [6.746, 0.389, 10.657], [10.399, 9.663, 6.87], [6.222, 5.468, 5.594], [3.064, 0.186, 9.114], [3.965, -0.168, 16.12], [7.186, 9.444, 6.93], [3.94, 7.944, 14.878], [4.479, 10.0, 23.569], [0.811, 0.474, 17.025], [9.645, 7.64, 19.455], [9.715, 2.353, 21.568], [7.975, 7.56, 23.524], [7.981, 10.002, 23.572], [6.226, 3.601, 23.152], [7.817, 2.325, 16.529], [7.978, 0.942, 22.047], [9.814, 2.513, 15.607], [6.954, 3.443, 18.058], [4.477, 2.307, 23.519], [0.507, 4.255, 15.185], [4.481, 6.187, 22.046], [9.728, -0.177, 21.758], [0.886, 6.518, 19.892], [4.476, 4.75, 23.577], [4.639, 3.566, 19.392], [2.721, 2.347, 21.566], [0.982, 4.747, 23.581], [9.723, 7.601, 21.566], [6.23, -0.176, 21.754], [10.374, 6.909, 17.586], [9.047, 1.9, 18.061], [3.421, 1.819, 14.037], [3.002, 2.565, 19.527], [8.032, 6.48, 19.918], [2.034, 8.388, 16.378], [6.231, 8.852, 23.144], [6.224, 2.35, 21.564], [3.584, 6.729, 16.593], [7.976, 4.752, 23.581], [7.987, 10.248, 18.275], [6.509, 5.964, 17.682], [0.972, 2.305, 23.522], [9.725, 3.602, 23.156], [6.201, 2.231, 19.441], [6.23, 5.071, 21.762], [4.522, 0.947, 19.924], [7.978, 6.19, 22.052], [4.432, 6.734, 19.963], [1.899, 3.065, 16.083], [2.732, 8.849, 23.144], [0.982, 6.184, 22.049], [3.726, 2.033, 15.902], [8.336, 0.293, 16.225], [2.737, 7.596, 21.56], [7.971, 2.309, 23.524], [4.485, 7.558, 23.517], [9.73, 5.075, 21.769], [0.4, 2.42, 17.724], [4.478, 0.938, 22.044], [8.362, 6.104, 16.855], [10.033, 9.542, 19.012], [7.746, 0.901, 19.941], [1.186, 1.242, 19.538], [0.987, 7.555, 23.516], [7.687, 4.424, 15.915], [2.73, 5.069, 21.759], [9.729, 8.854, 23.149], [0.735, 1.132, 13.089], [8.108, 8.112, 18.058], [0.98, 9.996, 23.575], [6.206, 7.352, 19.209], [4.509, 10.113, 18.221], [6.203, 9.348, 19.128], [2.726, -0.179, 21.755], [0.977, 0.937, 22.049], [2.728, 3.601, 23.152], [1.521, 3.797, 18.896], [6.231, 7.6, 21.56], [6.032, 4.453, 16.745], [10.28, 4.497, 17.26], [2.069, 9.929, 14.317], [2.487, 0.701, 13.154], [6.264, 0.919, 17.753], [0.666, 7.297, 15.961], [2.562, 9.164, 19.029], [10.301, 0.299, 15.147], [5.526, 2.855, 16.017], [5.052, 6.457, 13.715], [4.8, 5.4, 15.77], [1.151, 10.222, 18.637], [3.305, 1.451, 17.848], [7.703, 7.26, 15.348], [1.777, 5.894, 15.704], [4.629, 8.08, 17.674], [9.856, 6.118, 15.088], [2.786, 7.421, 19.653], [1.004, 5.434, 18.335], [2.58, 6.265, 18.23]]}, "notes_on_the_results": {"known_limit": "Where our DFT code holds a lanthanide's 4f shell in the core, it uses pslibrary's PAW files with an added f projector. That projector was set by agreement with VASP, so a repeat in VASP isn't wholly independent. "}, "run_times": ["melt and quench of 2 cells with the learned potential PET-MAD, 64 runs (164 atoms): 3,241 to 6,886 s each on 4 vCPUs (AMD EPYC, Intel Xeon).", "r²SCAN relaxation in our DFT code, 128 runs (164 atoms): 120 to 968 s each on 16 vCPUs (AMD EPYC, Intel Xeon).", "HSE06 single point in our DFT code, 4 runs (164 atoms): 566 to 756 s each on 16 vCPUs (AMD EPYC, Intel Xeon)."]}